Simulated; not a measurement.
{"formula": "Ni2MnSe4", "space_group": "C2/m", "property": "orbital make-up of the electronic states", "method": {"name": "r²SCAN, with Löwdin's projections of the states", "program": "our DFT code", "known_error": "In our tests on 61 crystals, our DFT code and VASP agreed within 0.05 eV on a centre and 1 point on a share nine times in ten, but another choice of orbitals often changes a share by 10 to 60% of itself, and typically moves a centre by 0.1 eV, or by 0.3 for an early metal's d and 0.7 for a metal's p."}, "notes": ["Our DFT code projects the states on free atoms' orbitals, made orthogonal by Löwdin's method, and our own script averages over energy, so counts and shares are approximate.", "A shell's centre is the mean energy of the middle 80% of its filled states, over all its element's atoms, and its marks are the means around their 10% and 90% points. Its count includes its share of the bonds, so a formally empty shell has one too.", "Energies are from the Fermi level, and states are counted down to −12 eV, or −17 for Se 4p. A shell may have gaps between its marks, so its centre is a mean and needn't be a level. Weight in a distant band can pull a mark far out, and the centre too.", "Densities of states are of both spins, and are converged to about 5%, except beside narrow peaks and in dips. Those at the Fermi level are averaged over about 0.1 eV, so beside a steep edge they take in its tail.", "The rest of the states lies in shells that aren't named, such as most elements' outer s, or in no orbital, as between the atoms. Most metals' empty p shells aren't projected on, so their neighbours' counts and shares take in part of that weight.", "These states are calculated without spin–orbit coupling, which would split Se 4p.", "The remaining notes are on the crystal's structure and ground state.", "Without a U, r²SCAN can turn an insulating sulfide or selenide with moments into a metal, as r²SCAN did GaV₄S₈ in our tests, though most such metals had no gap in HSE06 either.", "r²SCAN can give a metal moments that are too large, or that the real one lacks, and can choose the wrong order."], "caution": "The crystal's structure or ground state is in some doubt; see the notes after the results.", "values": {"filled_shells": {"Ni 3d": {"electrons_per_atom": 8.6, "centre_eV": -2.5, "lower_mark_eV": -4.3, "upper_mark_eV": -1.2}, "Mn 3d": {"electrons_per_atom": 5.4, "centre_eV": -3.22, "lower_mark_eV": -4.9, "upper_mark_eV": -1.2}, "Se 4p": {"electrons_per_atom": 4.6, "centre_eV": -3.64, "lower_mark_eV": -5.9, "upper_mark_eV": -0.9}}, "states_at_the_fermi_level_per_eV_per_atom": 0.49, "mean_states_per_eV_per_atom_in_ranges_from_the_fermi_level": {"−1.5 to 0 eV": 0.62, "−0.3 to 0 eV": 0.51, "0 to 0.3 eV": 0.49, "0 to 1.5 eV": 0.54}, "shares_at_the_fermi_level_percent": {"Se 4p": 57, "Ni 3d": 27, "Mn 3d": 10, "the rest": 5}, "states_at_the_fermi_level_per_eV_per_atom_of_its_element": {"Ni 3d": 0.47, "Mn 3d": 0.35, "Se 4p": 0.48}}, "structure": {"cell": {"a": 12.872, "b": 3.608, "c": 6.269, "beta": 118.52}, "sites": [["Ni", "4i", 0.258, 0, 0.2767], ["Mn", "2a", 0, 0, 0], ["Se", "4i", 0.129, 0, 0.462], ["Se", "4i", 0.3624, 0, 0.0269]], "relaxed_in": "r²SCAN", "starting_structure": "a calculated one from the Alexandria database"}, "ground_state": {"method": "r²SCAN", "program": "our DFT code", "energy_above_hull_meV_per_atom": 57, "magnetic_order": "antiferromagnetic", "kind_of_order_is_decided_in_this_method": false}, "notes_on_the_results": {"notes": ["Within 1.5 eV of the Fermi level the density of states, per eV and atom and averaged over about 0.1 eV, is highest (1.34) at the lower end of that range. Within 1.5 eV of the Fermi level it is lowest (0.23) at +0.60 eV.", "The remaining notes are on the crystal's structure and ground state.", "The magnetic order is undecided, since the lowest states are too close to rank with confidence."]}, "run_times": {"this_property": ["Our DFT code, r²SCAN single point with density of states (14 atoms, 10×10×10 k-mesh, 19×19×19 k-mesh for the density of states, spin-polarised): 6.5 min on 16 vCPUs (AMD EPYC)."]}}